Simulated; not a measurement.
{"material": "amorphous SiO₂/largely crystalline HfO₂ with an oxide layer of 75% La and 25% Tc", "family": "dipole layers between amorphous silica and largely crystalline hafnia", "design": {"dopant": "La", "codopant": "Tc", "share": 25}, "added_cations_1e14_per_cm2": {"La": 5.44, "Tc": 1.81}, "method": "Learned potentials made this structure. NEP89 quenched the two films, and PET-MAD relaxed them, and then, with every mass set to 25 u, melted the middle of the stack at 5000 K, held it at 3200 K for 4.5 ps, cooled it to 1400 K in 9 ps and then to 100 K, and relaxed it. r²SCAN at 500 eV (PAW, Γ point, dipole correction) then relaxed it for up to 12 steps, towards 0.12 eV/Å. Atoms tagged 0 stayed where the potentials put them, and those tagged 2 moved as one body. The undoped stacks' and crystalline oxides' values were calculated beforehand in the DFT code, with the same PAW files. A threshold shift is the vacuum step of a blank, which is the same stack with a layer of HfO₂, less this stack's. In trials with Tc alone, no chain of bonds joined the silica to the hafnia in 8 of 11 cells. The shift of such a cell is that of two separate faces with the oxide between them, and not of a bonded gate stack.", "check_against_measurements": "This method missed its check: for six elements, differences between mean shifts were 0.32 V off, where 0.25 was allowed and predicting no change gives 0.44. That supports a large change's direction, and not its size. The other quantities are unchecked. No measured shift was compared for Tc.", "limits": "There is no silicon channel, gate metal or fixed charge, and the layer was put at the interface by hand. The potentials have no explicit long-range electrostatics. PET-MAD's energies favour large dipoles more than r²SCAN's do, so it probably exaggerates differences between layers. The slab's free faces can set its gap. The melt's height is fixed by an assumed volume for each oxide, which the added thickness mostly repeats.", "note": "This is one small glass. Its step scatters from glass to glass by 0.6 to 1.2 V, depending on the layer, so only the mean of many is a prediction. A state's shares are as the DFT code divides it among the atoms, and another division would give other shares.", "zero_of_the_shifts": "The blank only adds HfO₂ to HfO₂, which should shift nothing, yet its vacuum step lies 0.26 ± 0.05 V from that of the stack with no layer, for an unknown cause. So the zero of these shifts is unsure by about that much, and those from the blank were mostly more negative than the measured ones.", "threshold_shift_of_all_cells_V": {"mean": -0.511, "standard_error": 0.071, "cells": 113, "mean_from_the_stack_with_no_layer": -0.247}, "r2SCAN": {"vacuum_step_hafnia_less_silica_eV": 0.083, "slab_gap_eV": 0.906, "highest_filled_state_shares": {"Si": 0.0, "O": 0.95, "Hf": 0.05, "Tc": 0.0, "La": 0.0}, "lowest_empty_state_shares": {"Si": 0.0, "O": 0.45, "Hf": 0.02, "Tc": 0.52, "La": 0.01}, "threshold_shift_V": -1.35, "largest_force_left_eV_per_angstrom": 0.061, "dopants": {"La": {"effective_coordination_number": 4.74, "oxygen_bond_angstrom": 2.398, "share_of_its_oxygens_on_Si": 0.25, "share_of_its_oxygens_on_Hf": 0.62}, "Tc": {"effective_coordination_number": 4.11, "oxygen_bond_angstrom": 1.757, "share_of_its_oxygens_on_Si": 0.11, "share_of_its_oxygens_on_Hf": 0.33}}, "Si_O_Si_bridges": 45, "oxygens_on_one_Si": 6, "O_O_bonds": 0}, "structure_from_the_learned_potentials": {"cell_angstrom": [10.5, 10.5, 30.0], "elements": "Si O Si O O O O O O Si O O Si O O O Si O O O Si O O O Si O O O O O Si O Si Si Si Si Si Si O O O O O Si Si O O O Si O O Si O Si Si O O Si O Si O O O O Si O O O O O Si O O O O Hf O O O O Hf O O Hf O Hf Hf O O O O O Hf O Hf O Hf O Hf Hf Hf O Hf O Hf O Hf O Hf O O Hf O O Hf O Hf O O O O O O Hf Hf Hf Hf O O O O Hf O O O O O O O O O Hf O O O O O O O O Tc O O La Tc O O O O La La La La O La O O O", "tags": "110101100111101110000000111110101111000111001001001010011001101110010001122221121222121211112112111212122211222112112211121112211222222211112212111111111111111111111111", "positions_angstrom": [[8.522, 2.178, 11.518], [8.678, 0.8, 12.31], [9.562, 9.841, 6.379], [0.066, 8.091, 11.533], [8.583, 8.67, 5.771], [0.619, 6.64, 13.585], [9.849, 3.145, 11.657], [3.155, 3.699, 7.934], [9.185, 4.072, 5.674], [3.454, 4.85, 11.402], [3.618, 10.027, 10.17], [0.968, 9.928, 9.614], [8.157, 7.638, 9.342], [2.905, 9.26, 7.667], [4.853, 8.798, 12.12], [5.806, 2.963, 9.963], [2.498, 9.333, 9.249], [1.441, 1.63, 7.37], [7.373, 2.01, 5.854], [2.531, 6.176, 7.384], [7.741, 3.559, 6.305], [5.068, 5.57, 7.664], [2.299, 7.861, 5.443], [6.284, 1.317, 8.125], [3.978, 10.186, 11.792], [1.095, 3.142, 9.643], [9.732, 7.876, 9.085], [4.933, 1.104, 11.816], [7.425, 0.317, 14.773], [8.574, 0.166, 7.396], [7.523, 6.864, 11.45], [7.752, 3.458, 7.961], [4.761, 7.288, 12.707], [7.004, 2.466, 9.004], [5.547, 2.597, 11.532], [8.762, 0.701, 13.945], [7.122, 0.737, 6.869], [2.515, 6.272, 5.766], [0.587, 4.054, 7.39], [3.59, 6.288, 12.138], [7.104, 2.862, 12.184], [4.606, 3.837, 12.009], [2.121, 0.061, 5.466], [1.067, 1.28, 5.801], [10.376, 6.602, 12.204], [4.037, 5.784, 5.29], [10.129, 0.573, 5.466], [1.982, 7.806, 9.687], [3.575, 5.255, 8.218], [0.416, 9.106, 6.891], [9.195, 2.247, 14.364], [7.108, 8.424, 6.47], [0.159, 5.495, 11.023], [5.492, 5.781, 6.103], [1.964, 9.177, 6.341], [7.693, 8.356, 10.776], [6.193, 6.556, 12.281], [1.657, 3.068, 8.106], [7.347, 8.009, 8.029], [0.652, 3.929, 10.996], [7.778, 6.142, 9.985], [6.373, 9.893, 6.31], [2.075, 4.063, 11.789], [3.574, 5.271, 9.837], [0.472, 8.402, 9.991], [0.985, 2.749, 5.092], [1.237, 5.369, 5.218], [8.193, 1.927, 9.969], [6.233, 7.219, 5.837], [6.572, 4.59, 5.777], [0.334, 4.105, 5.789], [8.708, 6.421, 12.516], [8.445, 5.116, 18.742], [2.54, 8.325, 23.088], [0.777, 3.392, 24.903], [4.289, 7.211, 23.374], [6.034, 5.805, 22.889], [0.82, 1.815, 21.238], [4.417, 1.66, 21.183], [7.793, 0.585, 24.84], [6.233, 0.546, 20.785], [4.285, 3.396, 24.901], [0.783, 0.583, 24.846], [4.282, 1.96, 23.376], [9.591, 1.899, 19.234], [0.789, 7.208, 23.381], [9.577, 6.123, 20.492], [7.78, 3.394, 24.899], [6.432, 6.797, 18.883], [9.652, 4.075, 20.585], [10.36, 8.023, 16.033], [2.49, 9.288, 16.622], [9.531, 4.544, 24.476], [4.542, 3.314, 17.725], [5.835, 6.058, 20.668], [2.527, 0.548, 22.891], [9.675, 0.563, 20.753], [4.205, 5.257, 19.646], [6.758, 5.307, 17.386], [2.531, 4.543, 24.476], [4.348, 3.203, 19.699], [6.032, 3.076, 23.081], [2.987, 2.424, 16.848], [4.281, 5.835, 24.842], [0.779, 1.958, 23.374], [4.295, 8.644, 24.903], [7.492, 8.51, 19.252], [0.796, 6.941, 21.278], [6.034, 4.545, 24.47], [7.788, 8.644, 24.901], [6.039, 8.328, 23.079], [4.21, 5.404, 15.376], [6.282, 4.118, 20.334], [9.532, 5.804, 22.895], [2.508, 5.902, 20.66], [6.211, 1.765, 19.203], [9.542, 9.796, 24.472], [9.542, 8.326, 23.087], [9.887, 4.22, 15.66], [0.574, 9.827, 20.228], [8.033, 9.87, 20.639], [0.793, 8.641, 24.908], [6.031, 4.533, 15.271], [7.971, 3.214, 19.494], [0.803, 3.219, 19.686], [7.784, 1.96, 23.37], [6.042, 9.793, 24.471], [9.819, 10.025, 14.275], [5.607, 9.432, 19.9], [6.036, 0.551, 22.889], [7.78, 5.837, 24.848], [7.788, 7.211, 23.375], [4.285, 0.585, 24.844], [2.53, 3.072, 23.091], [9.537, 0.551, 22.884], [2.525, 5.8, 22.893], [7.329, 3.345, 17.465], [0.946, 5.402, 19.252], [1.208, 1.63, 15.463], [4.992, 8.662, 16.953], [0.783, 5.833, 24.853], [2.54, 9.794, 24.476], [7.854, 1.876, 21.261], [9.531, 3.078, 23.082], [9.266, 1.404, 16.798], [4.582, 7.142, 14.286], [3.025, 7.785, 18.846], [4.844, 6.101, 17.052], [4.168, 1.055, 16.229], [7.545, 9.588, 17.601], [10.322, 2.482, 16.062], [7.742, 6.931, 21.175], [2.952, 3.923, 15.521], [2.592, 10.482, 20.509], [3.457, 7.984, 17.189], [2.589, 6.766, 16.162], [2.726, 10.128, 12.773], [4.177, 7.061, 21.32], [0.793, 3.161, 17.512], [10.394, 6.12, 17.187], [1.324, 8.862, 14.311], [8.0, 4.509, 14.258], [6.295, 1.24, 16.871], [9.291, 7.523, 18.998], [8.258, 8.659, 15.684], [2.643, 1.937, 18.939], [2.486, 3.892, 20.662], [7.998, 6.203, 16.11]]}, "structure_after_r2SCAN": {"cell_angstrom": [10.5, 10.5, 30.0], "elements": "Si O Si O O O O O O Si O O Si O O O Si O O O Si O O O Si O O O O O Si O Si Si Si Si Si Si O O O O O Si Si O O O Si O O Si O Si Si O O Si O Si O O O O Si O O O O O Si O O O O Hf O O O O Hf O O Hf O Hf Hf O O O O O Hf O Hf O Hf O Hf Hf Hf O Hf O Hf O Hf O Hf O O Hf O O Hf O Hf O O O O O O Hf Hf Hf Hf O O O O Hf O O O O O O O O O Hf O O O O O O O O Tc O O La Tc O O O O La La La La O La O O O", "tags": "110101100111101110000000111110101111000111001001001010011001101110010001122221121222121211112112111212122211222112112211121112211222222211112212111111111111111111111111", "positions_angstrom": [[8.6, 2.272, 11.506], [9.02, 0.983, 12.347], [9.562, 9.841, 6.379], [0.078, 8.204, 11.49], [8.583, 8.67, 5.771], [0.693, 6.737, 13.574], [9.839, 3.361, 11.602], [3.155, 3.699, 7.934], [9.185, 4.072, 5.674], [3.507, 4.879, 11.413], [3.689, 10.113, 10.107], [1.024, 10.009, 9.581], [8.246, 7.662, 9.295], [2.905, 9.26, 7.667], [5.019, 8.799, 11.891], [5.872, 3.021, 9.955], [2.545, 9.394, 9.249], [1.441, 1.63, 7.37], [7.373, 2.01, 5.854], [2.531, 6.176, 7.384], [7.741, 3.559, 6.305], [5.068, 5.57, 7.664], [2.299, 7.861, 5.443], [6.284, 1.317, 8.125], [4.157, 10.216, 11.703], [1.122, 3.196, 9.646], [9.801, 7.972, 9.013], [5.089, 1.124, 11.752], [8.06, 0.518, 14.832], [8.574, 0.166, 7.396], [7.649, 6.828, 11.372], [7.752, 3.458, 7.961], [4.922, 7.32, 12.54], [7.036, 2.454, 9.01], [5.644, 2.646, 11.528], [9.37, 0.863, 13.947], [7.122, 0.737, 6.869], [2.515, 6.272, 5.766], [0.587, 4.054, 7.39], [3.677, 6.327, 12.136], [7.186, 2.876, 12.181], [4.653, 3.849, 11.985], [2.121, 0.061, 5.466], [1.067, 1.28, 5.801], [10.477, 6.729, 12.178], [4.037, 5.784, 5.29], [10.129, 0.573, 5.466], [2.03, 7.881, 9.715], [3.575, 5.255, 8.218], [0.416, 9.106, 6.891], [9.904, 2.366, 14.383], [7.108, 8.424, 6.47], [0.304, 5.639, 10.985], [5.492, 5.781, 6.103], [1.964, 9.177, 6.341], [7.772, 8.343, 10.731], [6.26, 6.488, 12.058], [1.657, 3.068, 8.106], [7.347, 8.009, 8.029], [0.707, 4.048, 10.973], [7.976, 6.138, 9.908], [6.373, 9.893, 6.31], [2.114, 4.117, 11.8], [3.58, 5.292, 9.835], [0.514, 8.491, 9.965], [0.985, 2.749, 5.092], [1.237, 5.369, 5.218], [8.232, 1.914, 9.977], [6.233, 7.219, 5.837], [6.572, 4.59, 5.777], [0.334, 4.105, 5.789], [8.815, 6.464, 12.479], [9.203, 5.294, 18.646], [3.425, 8.607, 23.072], [1.662, 3.673, 24.887], [5.174, 7.493, 23.358], [6.92, 6.086, 22.873], [1.672, 2.099, 21.221], [5.291, 1.948, 21.156], [8.678, 0.866, 24.824], [7.111, 0.806, 20.777], [5.17, 3.677, 24.885], [1.669, 0.864, 24.829], [5.168, 2.242, 23.36], [10.453, 2.151, 19.197], [1.674, 7.49, 23.365], [10.444, 6.369, 20.529], [8.666, 3.676, 24.883], [7.234, 7.022, 18.867], [10.442, 4.328, 20.556], [10.899, 8.217, 16.065], [3.065, 9.402, 16.736], [10.416, 4.826, 24.46], [5.346, 3.614, 17.692], [6.703, 6.289, 20.683], [3.412, 0.83, 22.875], [10.54, 0.822, 20.746], [5.068, 5.512, 19.629], [7.375, 5.48, 17.417], [3.416, 4.825, 24.46], [5.154, 3.478, 19.698], [6.918, 3.358, 23.065], [3.784, 2.675, 16.877], [5.167, 6.117, 24.826], [1.664, 2.24, 23.358], [5.18, 8.925, 24.887], [8.316, 8.724, 19.244], [1.663, 7.203, 21.255], [6.919, 4.827, 24.454], [8.674, 8.926, 24.884], [6.925, 8.61, 23.063], [4.761, 5.673, 15.386], [7.117, 4.358, 20.247], [10.417, 6.086, 22.879], [3.374, 6.199, 20.632], [7.099, 2.002, 19.17], [10.427, 10.078, 24.456], [10.428, 8.608, 23.071], [10.654, 4.358, 15.617], [1.448, 10.102, 20.224], [8.904, 10.146, 20.552], [1.679, 8.923, 24.892], [6.59, 4.826, 15.271], [8.795, 3.426, 19.422], [1.62, 3.49, 19.697], [8.669, 2.242, 23.354], [6.927, 10.075, 24.455], [10.394, 10.141, 14.169], [6.451, 9.695, 19.918], [6.922, 0.833, 22.873], [8.665, 6.118, 24.832], [8.674, 7.493, 23.359], [5.171, 0.866, 24.828], [3.415, 3.354, 23.075], [10.423, 0.833, 22.868], [3.41, 6.082, 22.877], [8.103, 3.555, 17.297], [1.728, 5.615, 19.238], [1.962, 1.82, 15.341], [5.595, 8.986, 17.064], [1.668, 6.115, 24.837], [3.426, 10.075, 24.46], [8.728, 2.145, 21.23], [10.416, 3.36, 23.066], [10.135, 1.556, 16.812], [4.887, 7.316, 14.137], [3.735, 7.928, 18.947], [5.449, 6.473, 17.034], [4.884, 1.264, 16.255], [8.288, 9.706, 17.534], [11.14, 2.659, 16.034], [8.591, 7.202, 21.154], [3.585, 4.148, 15.538], [3.468, 10.733, 20.52], [4.132, 8.152, 17.272], [3.16, 6.96, 16.193], [2.985, 10.135, 12.762], [5.059, 7.317, 21.299], [1.576, 3.324, 17.469], [11.042, 6.297, 17.225], [1.869, 8.853, 14.429], [8.626, 4.603, 14.422], [7.031, 1.362, 16.9], [10.107, 7.72, 19.009], [8.821, 8.767, 15.574], [3.465, 2.221, 18.924], [3.326, 4.179, 20.632], [8.616, 6.34, 16.107]]}, "run_times": ["melt and quench of 2 cells with the learned potential PET-MAD, 64 runs (168 atoms): 2,134 to 11,784 s each on 4 vCPUs (AMD EPYC, Intel Xeon).", "r²SCAN relaxation, 128 runs (168 atoms): 155 to 1,141 s each on 16 vCPUs (AMD EPYC, Intel Xeon).", "HSE06 single point, 4 runs (168 atoms): 984 to 2,833 s each on 16 vCPUs (AMD EPYC, Intel Xeon)."]}